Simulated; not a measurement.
{"formula": "Th7Os3", "space_group": "P6_3mc", "property": "electric field gradients and quadrupole couplings", "method": {"name": "r²SCAN", "program": "dft", "known_error": "These runs use's own PAW data, which differ from the ground state's."}, "notes": ["The gradients are for atoms at rest. Vzz is the tensor's principal value of largest size. A coupling is the size of eQVzz/h, for the isotope's tabulated quadrupole moment Q (Stone, IAEA, INDC(NDS)-0833, 2021). A site's number counts its element's sites in the structure's order.", "Spin–orbit coupling is left out, which can move the gradients at and beside Th and Os. In our tests it moved some heavy elements' by next to nothing, and Bi's in Bi₂Se₃ by over half."], "caution": "Some of these results are doubtful; see the notes after them.", "values": {"sites": {"Th1": {"Vzz_1e21_V_per_m2": -21.2, "asymmetry": 0.0, "isotope": "229Th", "quadrupole_coupling_size_MHz": 1596, "highest_NQR_line_MHz": 479}, "Th2": {"Vzz_1e21_V_per_m2": -23.0, "asymmetry": 0.35, "isotope": "229Th", "quadrupole_coupling_size_MHz": 1732, "highest_NQR_line_MHz": 508}, "Th3": {"Vzz_1e21_V_per_m2": 17.0, "asymmetry": 0.01, "isotope": "229Th", "quadrupole_coupling_size_MHz": 1281, "highest_NQR_line_MHz": 384}, "Os": {"Vzz_1e21_V_per_m2": 22.4, "asymmetry": 0.9, "Vzz_axis": "at 51° to its shortest bond (to Th)", "isotope": "189Os", "quadrupole_coupling_size_MHz": 467, "highest_NQR_line_MHz": 263}}}, "structure": {"cell": {"a": 9.989, "c": 6.381}, "sites": [["Th", "2b", "1/3", "2/3", 0], ["Th", "6c", 0.126, 0.874, 0.2247], ["Th", "6c", 0.461, 0.539, 0.521], ["Os", "6c", 0.1867, 0.8133, 0.7653]], "relaxed_in": "r²SCAN", "starting_structure": "a calculated one from the Materials Project"}, "ground_state": {"method": "r²SCAN", "program": "dft", "energy_above_hull_meV_per_atom": 0, "magnetic_order": "none"}, "notes_on_the_results": {"notes": ["By Löwdin's projections in the DFT code, Os's d orbitals hold 7.08 electrons, and dxy + dx²−y² − (dxz + dyz)/2 − dz² is −0.02, with z along the axis of Vzz. These counts move charge from anions to cations, so they compare only between sites with like neighbours, and to about 0.03 electron. A positive imbalance makes Vzz more positive, but uneven p orbitals, which aren't counted, often outweigh it.", "At Th1, Th2 and Th3, a coarser mesh of k-points may change the gradient by up to a quarter, or by 0.04 × 10²¹ V/m² where it is small.", "We haven't compared a gradient at Th1, Th2, Th3 and Os with measurement, so the known error doesn't cover it.", "Where the asymmetry is near 1, Vzz's sign and axis say little."]}, "run_times": {"this_property": ["r²SCAN single point with electric field gradients (20 atoms, 490 k-points): 56 s on 16 vCPUs (Intel Xeon).", "r²SCAN single point with electric field gradients on a coarser k-mesh as a check (20 atoms, 200 k-points): 2.5 min on 4 vCPUs (Intel Xeon).", "r²SCAN single point (20 atoms, 200 k-points): 38 s on 16 vCPUs (AMD EPYC).", "Together these used 35 vCPU-minutes."]}}